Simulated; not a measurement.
{"formula": "Si3N4", "space_group": "Fd-3m", "property": "relaxed structure and ground state", "method": {"name": "optB88-vdW", "program": "VASP 6.6.1", "in_general": "The crystal is relaxed with density functional theory in VASP, a plane-wave PAW code, using optB88-vdW, a nonlocal van der Waals functional, with spin. DFT starts from a learned potential's guess (PET-MAD or PET-OMat) where that lies near the starting structure, and from the starting structure too where the guess goes far. A few collinear magnetic orders are tried wherever a moment survives, and the relaxation keeps the starting symmetry unless such an order lowers it. All this is at 0 K, for perfectly ordered crystals, without zero-point energy, spin–orbit coupling or a Hubbard U. VASP gives the energies, forces and stresses, and our own optimiser moves the atoms and the cell, with the stress corrected for the finite cutoff."}, "values": {"volume_Å3_per_atom": 8.44, "density_g_per_cm3": 3.94, "formation_energy_eV_per_atom": -1.063, "band_gap_eV": 3.44, "least_direct_gap_eV": 3.48, "magnetic_order": "none"}, "structure": {"origin_choice": 2, "cell": {"a": 7.788}, "sites": [["Si", "8a", 0.125, 0.125, 0.125], ["Si", "16d", 0.5, 0.5, 0.5], ["N", "32e", 0.2575, 0.2575, 0.2575]], "relaxed_in": "optB88-vdW", "starting_structure": "a calculated one from the Open Quantum Materials Database", "before_relaxation": {"space_group": "Fd-3m", "origin_choice": 2, "cell": {"a": 7.747}, "sites": [["Si", "8a", 0.125, 0.125, 0.125], ["Si", "16d", 0.5, 0.5, 0.5], ["N", "32e", 0.2574, 0.2574, 0.2574]]}}, "notes_on_the_results": {"notes": ["Relaxed Si₃N₄: space group Fd-3m, 14 atoms in the primitive cell, 8.44 Å³ per atom, 3.94 g/cm³", "Neighbours: Si1 has 4 N at 1.79 Å [SiN₄ tetrahedron]. Si2 has 6 N at 1.89 Å [SiN₆ octahedron, angles 86 to 94°]. N has 4 Si (1 at 1.79 and 3 at 1.89 Å). The shortest Si–Si distance is 2.75 Å.", "Formation energy: −1.063 eV per atom, from Si (space group Fd-3m) and N₂ molecules.", "Magnetism: no moments survive from a start with parallel spins.", "Band gap (optB88-vdW): 3.44 eV, indirect, from a point near k = (0.33, 0.33, 0) to Γ. The least direct gap is 3.48 eV, at Γ. Here k is in the reciprocal axes of the conventional cell."]}, "run_times": {"this_calculation": ["VASP, optB88-vdW single point, 2 runs (14 atoms): 19 s (4×4×4 k-mesh, spin-polarised, light settings) and 22 s (6×6×6 k-mesh) on 16 vCPUs (AMD EPYC).", "The learned potential PET-OMat, finite-difference Hessian to precondition DFT's relaxation (14 atoms): 9 s on 4 vCPUs (AMD EPYC).", "VASP, optB88-vdW relaxation (14 atoms, 4×4×4 k-mesh, 3 steps): 49 s on 16 vCPUs (AMD EPYC).", "VASP, optB88-vdW single point with band energies (14 atoms, 4×4×4 k-mesh, bands at 44 k-points): 33 s on 16 vCPUs (AMD EPYC).", "Together these used 33 vCPU-minutes."]}}